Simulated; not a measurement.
{"formula": "LaPd2Zn9", "space_group": "I4_1/amd", "property": "electric field gradients and quadrupole couplings", "method": {"name": "r²SCAN", "program": "our DFT code", "known_error": "In our tests on 74 crystals, 83 quadrupole couplings of various elements lay typically 10% from the measured ones, and within 25% four times in five, though small ones can be far off."}, "notes": ["The gradients are for atoms at rest. Vzz is the tensor's principal value of largest size. A coupling is the size of eQVzz/h, for the isotope's tabulated quadrupole moment Q (Stone, IAEA, INDC(NDS)-0833, 2021). A site's number counts its element's sites in the structure's order.", "The gradient at Pd is what is left of large parts that cancel. In our repeats of gradients over 0.3 × 10²¹ V/m² that passed our other checks, our DFT code's and VASP's sizes differed by over a quarter at 3 of 36 sites of Pd and 12 of 55 of Pt."], "caution": "Some of these results are doubtful; see the notes after them.", "structure": {"origin_choice": 2, "cell": {"a": 10.56, "c": 6.893}, "sites": [["La", "4a", 0, 0.75, 0.125], ["Pd", "8d", 0, 0, 0.5], ["Zn", "4b", 0, 0.25, 0.375], ["Zn", "32i", 0.1227, 0.0427, 0.1816]], "relaxed_in": "r²SCAN", "starting_structure": "a calculated one from the Alexandria database"}, "values": {"sites": {"La": {"Vzz_1e21_V_per_m2": -1.33, "asymmetry": 0.0, "Vzz_axis": "along c (towards a neighbouring Zn)", "isotope": "139La", "quadrupole_coupling_size_MHz": 6.61, "highest_NQR_line_MHz": 1.42}, "Pd": {"Vzz_1e21_V_per_m2": 3.59, "asymmetry": 0.71, "isotope": "105Pd", "quadrupole_coupling_size_MHz": 57.4, "highest_NQR_line_MHz": 15.9}, "Zn1": {"Vzz_1e21_V_per_m2": 1.54, "asymmetry": 0.0, "isotope": "67Zn", "quadrupole_coupling_size_MHz": 4.54, "highest_NQR_line_MHz": 1.36}, "Zn2": {"Vzz_1e21_V_per_m2": -3.18, "asymmetry": 0.82, "isotope": "67Zn", "quadrupole_coupling_size_MHz": 9.39, "highest_NQR_line_MHz": 2.56}}}, "ground_state": {"method": "r²SCAN", "program": "our DFT code", "energy_above_hull_meV_per_atom": 0, "magnetic_order": "none"}, "notes_on_the_results": {"notes": ["At Pd, Zn1 and Zn2, a coarser mesh of k-points may change the gradient by up to a quarter, or by 0.04 × 10²¹ V/m² where it is small.", "Where the asymmetry is near 1, Vzz's sign and axis say little."]}, "run_times": {"this_property": ["Our DFT code, r²SCAN single point with electric field gradients, 2 runs (24 atoms): 20 s (256 k-points) and 28 s (500 k-points) on 16 vCPUs (AMD EPYC)."]}}